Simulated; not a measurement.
{"formula": "C14H13AgF6N5P", "space_group": "P-1", "property": "electric field gradients and quadrupole couplings", "method": {"name": "r²SCAN+rVV10", "program": "dft", "known_error": "In our tests on 74 crystals, 83 quadrupole couplings of various elements lay typically 10% from the measured ones, and within 25% four times in five, though small ones can be far off."}, "notes": ["The gradients are for atoms at rest. Vzz is the tensor's principal value of largest size. A coupling is the size of eQVzz/h, for the isotope's tabulated quadrupole moment Q (Stone, IAEA, INDC(NDS)-0833, 2021). A site's number counts its element's sites in the structure's order.", "Our tests had no ²H, and no ¹⁴N in a molecule. Where water or a CH₃, NH₃ or NH₄ group turns, a measured coupling is an average, and can be far smaller.", "The remaining notes are on the crystal's structure and ground state.", "r²SCAN+rVV10 puts Cu's and Ag's filled d levels too high, so such a compound's gap is typically 0.6 to 1.1 eV too narrow, and can close."], "caution": "Some of these results are doubtful; see the notes after them.", "structure": {"cell": {"a": 7.744, "b": 10.187, "c": 11.397, "alpha": 75.28, "beta": 70.71, "gamma": 80.02}, "sites": [["Ag", "2i", 0.1849, 0.4195, 0.5037], ["C", "2i", 0.0474, 0.3452, 0.0844], ["C", "2i", 0.0915, 0.2761, 0.2005], ["C", "2i", 0.1089, 0.1341, 0.2365], ["C", "2i", 0.1152, 0.3504, 0.2805], ["C", "2i", 0.1443, 0.0732, 0.3507], ["C", "2i", 0.1619, 0.1546, 0.4258], ["C", "2i", 0.1656, 0.7245, 0.2247], ["C", "2i", 0.2106, 0.8102, 0.0992], ["C", "2i", 0.3173, 0.6693, 0.5397], ["C", "2i", 0.3343, 0.4802, 0.6986], ["C", "2i", 0.3793, 0.7492, 0.5966], ["C", "2i", 0.3994, 0.5527, 0.7613], ["C", "2i", 0.4191, 0.6913, 0.7097], ["C", "2i", 0.4387, 0.4806, 0.8782], ["P", "2i", 0.3561, 0.0646, 0.7859], ["N", "2i", 0.022, 0.4763, 0.0561], ["N", "2i", 0.1303, 0.6554, 0.3254], ["N", "2i", 0.1483, 0.2916, 0.3905], ["N", "2i", 0.2926, 0.5372, 0.5908], ["N", "2i", 0.4853, 0.5435, 0.946], ["H", "2i", 0.0347, 0.2834, 0.0227], ["H", "2i", 0.0945, 0.0736, 0.1753], ["H", "2i", 0.0862, 0.8687, 0.0816], ["H", "2i", 0.106, 0.4605, 0.2546], ["H", "2i", 0.162, 0.9634, 0.3806], ["H", "2i", 0.1908, 0.1116, 0.5156], ["H", "2i", 0.2739, 0.7475, 0.0282], ["H", "2i", 0.2854, 0.7104, 0.451], ["H", "2i", 0.3088, 0.8797, 0.0905], ["H", "2i", 0.314, 0.3734, 0.7368], ["H", "2i", 0.397, 0.8552, 0.5519], ["H", "2i", 0.4255, 0.3709, 0.908], ["H", "2i", 0.4656, 0.7512, 0.7576], ["F", "2i", 0.1975, 0.9626, 0.828], ["F", "2i", 0.2318, 0.1815, 0.7139], ["F", "2i", 0.259, 0.122, 0.9151], ["F", "2i", 0.4512, 0.01, 0.6555], ["F", "2i", 0.4792, 0.9489, 0.8568], ["F", "2i", 0.4862, 0.8321, 0.2563]], "relaxed_in": "r²SCAN+rVV10", "starting_structure": "a measured one from the Crystallography Open Database"}, "values": {"sites": {"Ag": {"Vzz_1e21_V_per_m2": -22.0, "asymmetry": 0.18}, "C1": {"Vzz_1e21_V_per_m2": 3.54, "asymmetry": 0.13}, "C2": {"Vzz_1e21_V_per_m2": 2.62, "asymmetry": 0.31}, "C3": {"Vzz_1e21_V_per_m2": 4.06, "asymmetry": 0.07}, "C4": {"Vzz_1e21_V_per_m2": 3.32, "asymmetry": 0.79}, "C5": {"Vzz_1e21_V_per_m2": 2.98, "asymmetry": 0.07}, "C6": {"Vzz_1e21_V_per_m2": 2.95, "asymmetry": 0.9}, "C7": {"Vzz_1e21_V_per_m2": -4.27, "asymmetry": 0.02}, "C8": {"Vzz_1e21_V_per_m2": 2.2, "asymmetry": 0.02}, "C9": {"Vzz_1e21_V_per_m2": 3.28, "asymmetry": 0.88}, "C10": {"Vzz_1e21_V_per_m2": 3.27, "asymmetry": 0.77}, "C11": {"Vzz_1e21_V_per_m2": 3.3, "asymmetry": 0.09}, "C12": {"Vzz_1e21_V_per_m2": 2.62, "asymmetry": 0.29}, "C13": {"Vzz_1e21_V_per_m2": 4.22, "asymmetry": 0.12}, "C14": {"Vzz_1e21_V_per_m2": 3.47, "asymmetry": 0.13}, "P": {"Vzz_1e21_V_per_m2": -0.178, "asymmetry": 0.43}, "N1": {"Vzz_1e21_V_per_m2": -10.2, "asymmetry": 0.08, "Vzz_axis": "at 41° to its shortest bond (to C)", "isotope": "14N", "quadrupole_coupling_size_MHz": 5.06, "highest_NQR_line_MHz": 3.9}, "N2": {"Vzz_1e21_V_per_m2": -6.7, "asymmetry": 0.03, "Vzz_axis": "towards a neighbouring C", "isotope": "14N", "quadrupole_coupling_size_MHz": 3.31, "highest_NQR_line_MHz": 2.51}, "N3": {"Vzz_1e21_V_per_m2": -6.42, "asymmetry": 0.2, "Vzz_axis": "at 59° to its shortest bond (to C)", "isotope": "14N", "quadrupole_coupling_size_MHz": 3.17, "highest_NQR_line_MHz": 2.54}, "N4": {"Vzz_1e21_V_per_m2": -6.18, "asymmetry": 0.2, "Vzz_axis": "at 59° to its shortest bond (to C)", "isotope": "14N", "quadrupole_coupling_size_MHz": 3.05, "highest_NQR_line_MHz": 2.45}, "N5": {"Vzz_1e21_V_per_m2": -10.2, "asymmetry": 0.09, "Vzz_axis": "at 41° to its shortest bond (to C)", "isotope": "14N", "quadrupole_coupling_size_MHz": 5.05, "highest_NQR_line_MHz": 3.9}, "H1": {"Vzz_1e21_V_per_m2": 2.67, "asymmetry": 0.05, "isotope": "2H", "quadrupole_coupling_size_MHz": 0.184, "highest_NQR_line_MHz": 0.141}, "H2": {"Vzz_1e21_V_per_m2": 2.85, "asymmetry": 0.06, "isotope": "2H", "quadrupole_coupling_size_MHz": 0.197, "highest_NQR_line_MHz": 0.15}, "H3": {"Vzz_1e21_V_per_m2": 2.73, "asymmetry": 0.03, "isotope": "2H", "quadrupole_coupling_size_MHz": 0.189, "highest_NQR_line_MHz": 0.143}, "H4": {"Vzz_1e21_V_per_m2": 2.78, "asymmetry": 0.06, "isotope": "2H", "quadrupole_coupling_size_MHz": 0.192, "highest_NQR_line_MHz": 0.147}, "H5": {"Vzz_1e21_V_per_m2": 2.9, "asymmetry": 0.06, "isotope": "2H", "quadrupole_coupling_size_MHz": 0.2, "highest_NQR_line_MHz": 0.153}, "H6": {"Vzz_1e21_V_per_m2": 2.76, "asymmetry": 0.08, "isotope": "2H", "quadrupole_coupling_size_MHz": 0.191, "highest_NQR_line_MHz": 0.147}, "H7": {"Vzz_1e21_V_per_m2": 2.67, "asymmetry": 0.04, "isotope": "2H", "quadrupole_coupling_size_MHz": 0.185, "highest_NQR_line_MHz": 0.14}, "H8": {"Vzz_1e21_V_per_m2": 2.77, "asymmetry": 0.08, "isotope": "2H", "quadrupole_coupling_size_MHz": 0.191, "highest_NQR_line_MHz": 0.147}, "H9": {"Vzz_1e21_V_per_m2": 2.72, "asymmetry": 0.02, "isotope": "2H", "quadrupole_coupling_size_MHz": 0.188, "highest_NQR_line_MHz": 0.142}, "H10": {"Vzz_1e21_V_per_m2": 2.75, "asymmetry": 0.09, "isotope": "2H", "quadrupole_coupling_size_MHz": 0.19, "highest_NQR_line_MHz": 0.147}, "H11": {"Vzz_1e21_V_per_m2": 2.85, "asymmetry": 0.05, "isotope": "2H", "quadrupole_coupling_size_MHz": 0.197, "highest_NQR_line_MHz": 0.15}, "H12": {"Vzz_1e21_V_per_m2": 2.63, "asymmetry": 0.05, "isotope": "2H", "quadrupole_coupling_size_MHz": 0.182, "highest_NQR_line_MHz": 0.138}, "H13": {"Vzz_1e21_V_per_m2": 2.78, "asymmetry": 0.01, "isotope": "2H", "quadrupole_coupling_size_MHz": 0.192, "highest_NQR_line_MHz": 0.145}, "F1": {"Vzz_1e21_V_per_m2": 19.0, "asymmetry": 0.02}, "F2": {"Vzz_1e21_V_per_m2": 18.9, "asymmetry": 0.02}, "F3": {"Vzz_1e21_V_per_m2": 19.0, "asymmetry": 0.01}, "F4": {"Vzz_1e21_V_per_m2": 19.1, "asymmetry": 0.01}, "F5": {"Vzz_1e21_V_per_m2": 19.1, "asymmetry": 0.03}, "F6": {"Vzz_1e21_V_per_m2": 18.9, "asymmetry": 0.02}}}, "ground_state": {"method": "r²SCAN+rVV10", "program": "dft", "energy_above_hull_meV_per_atom": 258, "magnetic_order": "none"}, "notes_on_the_results": {"notes": ["By Löwdin's projections, N1's p orbital along the axis of Vzz holds 1.56 electrons, and the two across it 1.09 each on average; N2's p orbital along the axis of Vzz holds 1.49 electrons, and the two across it 1.17 each on average; N5's p orbital along the axis of Vzz holds 1.56 electrons, and the two across it 1.09 each on average. These counts move charge from anions to cations, so they compare only between sites with like neighbours, and to about 0.03 electron. In our tests such counts followed large changes of a gradient, but not always those of about 10%.", "Where the asymmetry is near 1, Vzz's sign and axis say little."]}, "run_times": {"this_property": ["r²SCAN+rVV10 single point with electric field gradients (80 atoms, 60 k-points): 45 s on 16 vCPUs (AMD EPYC).", "r²SCAN+rVV10 single point (80 atoms, 60 k-points): 73 s on 16 vCPUs (AMD EPYC).", "Together these used 31 vCPU-minutes."]}}